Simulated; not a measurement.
{"formula": "Zr5Ge3", "space_group": "P6_3/mcm", "property": "relaxed structure and ground state", "method": {"name": "vdW-DF2", "program": "VASP 6.6.1", "in_general": "The crystal is relaxed with density functional theory in VASP, a plane-wave PAW code, using vdW-DF2, a nonlocal van der Waals functional, with spin. DFT starts from a learned potential's guess (PET-MAD or PET-OMat) where that lies near the starting structure, and from the starting structure too where the guess goes far. A few collinear magnetic orders are tried wherever a moment survives, and the relaxation keeps the starting symmetry unless such an order lowers it. All this is at 0 K, for perfectly ordered crystals, without zero-point energy, spin–orbit coupling or a Hubbard U. VASP gives the energies, forces and stresses, and our own optimiser moves the atoms and the cell, with the stress corrected for the finite cutoff."}, "structure": {"cell": {"a": 8.255, "c": 5.75}, "sites": [["Zr", "4d", "1/3", "2/3", 0], ["Zr", "6g", 0.2534, 0, 0.25], ["Ge", "6g", 0.6134, 0, 0.25]], "relaxed_in": "vdW-DF2", "starting_structure": "a calculated one from the Materials Project", "before_relaxation": {"space_group": "P6_3/mcm", "cell": {"a": 8.077, "c": 5.62}, "sites": [["Zr", "4d", "1/3", "2/3", 0], ["Zr", "6g", 0.2541, 0, 0.25], ["Ge", "6g", 0.6119, 0, 0.25]]}}, "values": {"volume_Å3_per_atom": 21.2, "density_g_per_cm3": 6.6, "formation_energy_eV_per_atom": -0.585, "band_gap_eV": 0.0, "magnetic_order": "none"}, "notes_on_the_results": {"notes": ["Relaxed Zr₅Ge₃: space group P6_3/mcm, 16 atoms in the primitive cell, 21.20 Å³ per atom, 6.60 g/cm³", "Neighbours: Zr1 has 8 Zr (2 at 2.87 and 6 at 3.45 Å) and 6 Ge at 2.94 Å. Zr2 has 5 Ge (2 at 2.81, 1 at 2.97 and 2 at 3.08 Å) and 10 Zr (4 at 3.45, 4 at 3.56 and 2 at 3.62 Å). Ge has 9 Zr at 2.81 to 3.08 Å. The shortest Ge–Ge distance is 3.43 Å.", "Formation energy: −0.585 eV per atom, from hcp Zr (space group P6_3/mmc) and Ge (space group Fd-3m).", "Magnetism: no moments. No lower state came from starting with parallel spins.", "Band gap (vdW-DF2): none, so it is a metal. The density of states at the Fermi level, averaged over about 0.1 eV, is 0.55 per eV per atom."]}, "run_times": {"this_calculation": ["VASP, vdW-DF2 single point, 4 runs (16 atoms): from 91 s (36 k-points, spin-polarised, light settings) to 4.4 min (96 k-points, light settings) on 32 vCPUs, summing to 11 min.", "The learned potential PET-OMat, finite-difference Hessian to precondition DFT's relaxation (16 atoms): 12 s on 4 vCPUs (AMD EPYC).", "VASP, vdW-DF2 relaxation (16 atoms, 80 k-points, 4 steps): 6.0 min on 32 vCPUs (AMD EPYC).", "VASP, vdW-DF2 single point with band energies (16 atoms, 175 k-points, bands at 64 k-points): 4.8 min on 32 vCPUs (Intel Xeon).", "Together these used 12 vCPU-hours."]}}